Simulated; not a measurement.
{"formula": "Sr2RuSbO6", "space_group": "P2_1/c", "property": "orbital make-up of the electronic states", "method": {"name": "r²SCAN, with Löwdin's projections of the states", "program": "our DFT code", "known_error": "In our tests on 61 crystals, our DFT code and VASP agreed within 0.05 eV on a centre and 1 point on a share nine times in ten, but another choice of orbitals often changes a share by 10 to 60% of itself, and typically moves a centre by 0.1 eV, or by 0.3 for an early metal's d and 0.7 for a metal's p."}, "notes": ["Our DFT code projects the states on free atoms' orbitals, made orthogonal by Löwdin's method, and our own script averages over energy, so counts and shares are approximate.", "A shell's centre is the mean energy of the middle 80% of its filled states, over all its element's atoms, and its marks are the means around their 10% and 90% points. Its count includes its share of the bonds, so a formally empty shell has one too.", "What a shell has below the lowest energy that is counted, as in the 2s bands of N, O and F, is left out, so its count can be short.", "Energies are from the valence-band top, and states are counted down to −12 eV, or −17 for Sb 5s. A shell may have gaps between its marks, so its centre is a mean and needn't be a level. Weight in a distant band can pull a mark far out, and the centre too.", "The shares of the highest filled and the lowest empty state are means over any states that are degenerate with them. Those within 0.3 eV can differ, since a flatter band nearby can outweigh that state.", "The rest of the states lies in shells that aren't named, such as most elements' outer s, or in no orbital, as between the atoms. Most metals' empty p shells aren't projected on, so their neighbours' counts and shares take in part of that weight.", "The empty d shell of Sr is projected on for the shares, and not for the counts.", "The d shell of Sr is wide enough to take in part of the neighbours' states, so its weight in the filled states can be too high.", "These states are calculated without spin–orbit coupling, which would split Sb 5p.", "The remaining notes are on the crystal's structure and ground state.", "The magnetic orders were compared without spin–orbit coupling, which is strong on Ru, and can change which is lowest.", "r²SCAN can choose the wrong magnetic order, or give one to a crystal that really has none."], "caution": "The crystal's structure or ground state is in some doubt; see the notes after the results.", "values": {"filled_shells": {"Ru 4d": {"electrons_per_atom": 6.3, "centre_eV": -2.47, "lower_mark_eV": -6.3, "upper_mark_eV": -0.1}, "Sb 5s": {"electrons_per_atom": 0.7, "centre_eV": -10.01, "lower_mark_eV": -10.2, "upper_mark_eV": -6.1}, "Sb 5p": {"electrons_per_atom": 1.1, "centre_eV": -6.75, "lower_mark_eV": -7.4, "upper_mark_eV": -4.1}, "O 2p": {"electrons_per_atom": 5.1, "centre_eV": -4.21, "lower_mark_eV": -7.1, "upper_mark_eV": -2.5}}, "shares_within_0.3_eV_of_the_valence_band_top_percent": {"Ru 4d": 72, "O 2p": 23, "Sr 4d": 2, "Sb 5s": 1, "Sb 5p": 1, "the rest": 2}, "shares_within_0.3_eV_of_the_conduction_band_bottom_percent": {"Ru 4d": 74, "O 2p": 21, "Sr 4d": 2, "Sb 5s": 1, "Sb 5p": 1, "the rest": 2}, "shares_of_the_highest_filled_state_percent": {"Ru 4d": 70, "O 2p": 26, "Sr 4d": 2, "Sb 5s": 1, "the rest": 2}, "shares_of_the_lowest_empty_state_percent": {"Ru 4d": 73, "O 2p": 19, "Sb 5s": 3, "Sr 4d": 2, "the rest": 3}}, "structure": {"cell": {"a": 5.634, "b": 5.679, "c": 9.719, "beta": 125.18}, "sites": [["Sr", "4e", 0.244, 0.0293, 0.7501], ["Ru", "2a", 0, 0, 0], ["Sb", "2d", 0.5, 0, 0.5], ["O", "4e", 0.1874, 0.205, 0.4664], ["O", "4e", 0.2582, 0.7176, 0.4672], ["O", "4e", 0.3186, 0.015, 0.253]], "relaxed_in": "r²SCAN", "starting_structure": "a calculated one from the Alexandria database"}, "ground_state": {"method": "r²SCAN", "program": "our DFT code", "energy_above_hull_meV_per_atom": 73, "magnetic_order": "antiferromagnetic"}, "notes_on_the_results": {"notes": ["The remaining notes are on the crystal's structure and ground state.", "Without a U, the gap in r²SCAN of a compound with moments on an open d shell can be several times too narrow."]}, "run_times": {"this_property": ["Our DFT code, r²SCAN single point with density of states, 2 runs (40 atoms, 80 k-points, 360-point k-mesh for the density of states, spin-polarised): 3.0 to 3.1 min each on 16 vCPUs (AMD EPYC).", "Of these, the runs added for the analysis of the shells (methods run: r²SCAN) used 48 vCPU-minutes.", "Of these, the runs added for the analysis of the band edges (methods run: r²SCAN) used 49 vCPU-minutes.", "A calculation may also rest on runs that weren't added for it."]}}